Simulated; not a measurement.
{"formula": "Ca3Zn2Sn4", "space_group": "C2/m", "property": "electric field gradients and quadrupole couplings", "method": {"name": "r²SCAN", "program": "dft", "known_error": "In our tests on 74 crystals, 83 quadrupole couplings of various elements lay typically 10% from the measured ones, and within 25% four times in five, though small ones can be far off."}, "notes": ["The gradients are for atoms at rest. Vzz is the tensor's principal value of largest size. A coupling is the size of eQVzz/h, for the isotope's tabulated quadrupole moment Q (Stone, IAEA, INDC(NDS)-0833, 2021). A site's number counts its element's sites in the structure's order.", "Spin–orbit coupling is left out, which can move the gradients at and beside Sn. In our tests it moved some heavy elements' by next to nothing, and Bi's in Bi₂Se₃ by over half."], "caution": "Some of these results are doubtful; see the notes after them.", "values": {"sites": {"Ca1": {"Vzz_1e21_V_per_m2": -0.64, "asymmetry": 0.83, "isotope": "43Ca", "quadrupole_coupling_size_MHz": 0.627, "highest_NQR_line_MHz": 0.124}, "Ca2": {"Vzz_1e21_V_per_m2": 1.03, "asymmetry": 0.22, "isotope": "43Ca", "quadrupole_coupling_size_MHz": 1.02, "highest_NQR_line_MHz": 0.217}, "Zn": {"Vzz_1e21_V_per_m2": 1.31, "asymmetry": 0.97, "isotope": "67Zn", "quadrupole_coupling_size_MHz": 3.86, "highest_NQR_line_MHz": 1.03}, "Sn1": {"Vzz_1e21_V_per_m2": 15.3, "asymmetry": 0.18}, "Sn2": {"Vzz_1e21_V_per_m2": -18.5, "asymmetry": 0.07}}}, "structure": {"cell": {"a": 12.044, "b": 4.501, "c": 8.779, "beta": 103.82}, "sites": [["Ca", "2a", 0, 0, 0], ["Ca", "4i", 0.3809, 0, 0.3026], ["Zn", "4i", 0.2925, 0, 0.6142], ["Sn", "4i", 0.0789, 0, 0.3886], ["Sn", "4i", 0.2979, 0, 0.9261]], "relaxed_in": "r²SCAN", "starting_structure": "a calculated one from the Alexandria database"}, "ground_state": {"method": "r²SCAN", "program": "dft", "energy_above_hull_meV_per_atom": 36, "magnetic_order": "none"}, "notes_on_the_results": {"notes": ["At Ca1, Ca2, Sn1 and Sn2, a coarser mesh of k-points may change the gradient by up to a quarter, or by 0.04 × 10²¹ V/m² where it is small.", "Where the asymmetry is near 1, Vzz's sign and axis say little."]}, "run_times": {"this_property": ["r²SCAN single point with electric field gradients, 2 runs (9 atoms): 16 s (800 k-points) and 33 s (1,728 k-points) on 16 vCPUs (AMD EPYC)."]}}